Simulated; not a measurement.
{"formula": "Rb4SeS", "space_group": "R-3m", "property": "spin–orbit splittings at the band edges", "method": {"name": "r²SCAN with spin–orbit coupling", "program": "dft", "known_error": "In our tests on 11 semiconductors with no atom heavier than tellurium, r²SCAN's split-off energies were typically 5% under the measured ones (in Carrier and Wei, arXiv:cond-mat/0403409), while its gaps are usually too narrow, and its spin splittings have had only one test against measurement (Sakano et al., arXiv:1205.3005)."}, "notes": ["The bands, and so the gap, were made self-consistent with spin–orbit coupling, with no atom moved.", "The crystal has an inversion, which with time reversal keeps every level twofold, so no band's spins are split.", "Coordinates of k are in the reciprocal axes of the conventional cell.", "The remaining notes are on the crystal's structure and ground state.", "The gap in r²SCAN+rVV10 is typically 20 to 30% too narrow, by our tests."], "structure": {"cell": {"a": 5.545, "c": 27.178}, "sites": [["Rb", "6c", 0, 0, 0.1274], ["Rb", "6c", 0, 0, 0.3775], ["Se", "3a", 0, 0, 0], ["S", "3b", 0, 0, 0.5]], "relaxed_in": "r²SCAN+rVV10", "starting_structure": "a calculated one from the Alexandria database"}, "values": {"r²SCAN_gap_without_the_coupling_eV": 2.3, "r²SCAN_gap_with_the_coupling_eV": 2.25, "valence_top_at": "zone-boundary point k = (0, 0.5, 1)", "conduction_bottom_at": "Γ", "valence_spin_splitting_meV": 0, "valence_spin_splitting_coefficient_α_eV_Å": 0, "conduction_spin_splitting_meV": 0, "conduction_spin_splitting_coefficient_α_eV_Å": 0}, "ground_state": {"method": "r²SCAN+rVV10", "program": "dft", "energy_above_hull_meV_per_atom": 4, "magnetic_order": "none"}, "notes_on_the_results": {"notes": ["Without the coupling, neither edge is a threefold level that lies clear of the other bands, so no split-off energy is given."]}, "run_times": {"this_property": ["r²SCAN single point, 2 runs (6 atoms): 4 s (32 k-points) and 9 s (196 k-points) on 4 vCPUs (Intel Xeon).", "r²SCAN single point with band energies, 2 runs (6 atoms, 32 k-points): 5 s (bands at 9 k-points) and 7 s (bands at 36 k-points) on 4 vCPUs (Intel Xeon).", "r²SCAN+SOC single point with band energies (6 atoms, 32 k-points, with a search for the band edges over many further k-points): 5 s on 16 vCPUs (Intel Xeon).", "Together these used 3.0 vCPU-minutes."]}}